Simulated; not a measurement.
{"formula": "BaLa2Sc2O7", "space_group": "P4_2/mnm", "property": "point defect", "of": {"defect": "Zr on La's site"}, "method": {"name": "HSE06 supercell at one k-point, with the atoms held where r²SCAN left them after a search in PBEsol, and corrected for its size", "program": "VASP 6.6.1, with our DFT code for the band gap and the permittivities, and pydefect 0.10.1 for the correction", "known_error": "Twenty donors' levels were 0.13 eV from measured ones on average, but the eight deeper than 0.1 eV were 0.3 off and the worst 1.2."}, "notes": ["Charges from +1 to −1 were calculated, in a supercell of 192 atoms whose images lie 11.6 Å apart. There, at one mean-value k-point, away from Γ, VASP relaxed eleven defect structures with PBEsol, and then, with r²SCAN, the best at each charge that the defect held. A relaxation stops, often at its first step in the second functional, once it is predicted to gain under 4 meV more in the first or 8 meV in the second, and that gain is counted. One that runs out of steps may have up to 50 meV left. The size correction (after Kumagai and Oba) uses a static permittivity of 25.", "VASP then ran HSE06 on four of the defect's structures and on the perfect cell, with the atoms held. Those are the states that were stable in r²SCAN or might become so, with any other spin that lay lowest in PBEsol but that neither of the two could hold, and the hybrid hasn't tested any other charge. The valence-band top is the perfect cell's highest level, moved by r²SCAN's step from its k-point to the true top, and the gap of 5.3 eV is HSE06's by our DFT code.", "Where Zr has a partly filled d or f shell, its levels are less sure, since its structures and spins come from semilocal functionals, and a hybrid too can misplace such a shell. Much of the conduction-band bottom lies on La, whose 4f levels r²SCAN misplaces, so the defect's levels are less sure than usual.", "Each charge's spin was chosen at a k-point that splits degenerate levels, and in PBEsol unless another came close there, so a higher one may be the true one. Only the nearest neighbours are listed, so longer bonds may be left out.", "The remaining notes are on the crystal's structure and ground state.", "The gap in r²SCAN is typically 20 to 30% too narrow, by our tests."], "caution": "Some of these results are doubtful; see the notes after them.", "values": {"host_band_gap_eV": 5.33, "stable_charges": [1, -1], "transition_levels": [{"charges": "+1/-1", "above_valence_band_eV": 4.91, "below_conduction_band_eV": 0.42}]}, "structure": {"cell": {"a": 5.824, "c": 20.663}, "sites": [["Ba", "4f", 0.2418, 0.2418, 0], ["La", "8j", 0.23, 0.23, 0.1836], ["Sc", "8j", 0.2443, 0.2443, 0.4007], ["O", "4e", 0, 0, 0.0942], ["O", "4e", 0, 0, 0.376], ["O", "4g", 0.2813, 0.7187, 0], ["O", "8h", 0, 0.5, 0.11], ["O", "8j", 0.305, 0.305, 0.2921]], "relaxed_in": "r²SCAN", "starting_structure": "a calculated one from the Materials Project"}, "ground_state": {"method": "r²SCAN", "program": "our DFT code", "energy_above_hull_meV_per_atom": 0, "magnetic_order": "none"}, "notes_on_the_results": {"notes": ["As the Fermi level rises through the gap, the defect's charge goes from +1 to −1. (+1/−1) lies 4.91 eV above the valence-band top and 0.42 eV below the conduction-band bottom. It takes more than one electron at once (negative U), and there the charge 0 lies 0.11 eV higher.", "Counting from the valence-band top, the study from r²SCAN's energies, in the same gap, has (+1/0) at 4.85 eV; (0/−1) at 4.86 eV. That study's energy at a charge of 0 isn't plain r²SCAN's, whose self-interaction tends to spread a carrier. The trapped electron's energy is taken from its orbital, as calculated in the same structure without that carrier. Not all of that study's levels are settled.", "At a charge of +1, it has 7 O at 2.00 to 2.43 Å, where La had 7 O at 2.33 to 2.65 Å. At a charge of −1, it has 5 O at 2.03 to 2.66 Å, where La had 7 O at 2.33 to 2.65 Å (of which 2 O are now 3.41 Å away), and lies 0.5 Å off the site.", "With self-interaction taken out, the study in r²SCAN traps an electron 0.48 eV from the conduction-band bottom, at a charge of 0. Methods can differ by half an eV or more on such a carrier, even on one structure.", "HSE06 often makes so wide a gap too narrow, by a few tenths of an eV or, in the widest, by over 2 eV, so levels may lie further from one edge or both than is given, and one just inside the true gap may be missed."]}, "run_times": {"this_property": ["Our DFT code, r²SCAN single point (48 atoms, 16 k-points): 43 s on 4 vCPUs (Intel Xeon).", "Our DFT code, HSE06 single point with band energies (48 atoms, 16 k-points, bands at 2 k-points): 7.2 min on 32 vCPUs (Intel Xeon).", "Our DFT code, r²SCAN single point with band energies (48 atoms, 36 k-points, bands at 4 k-points): 24 s on 16 vCPUs (Intel Xeon).", "Our DFT code, r²SCAN DFPT Γ-point phonons, permittivity and Born charges with their ground state (48 atoms, 16 k-points, 16-point k-mesh for the field's response in a reduced basis): 25 min on 16 vCPUs (AMD EPYC).", "pydefect, finite-size charge corrections, 20 runs: 2 to 23 s each on 4 vCPUs, summing to 2.4 min.", "Its runs, timed or not, include those on the perfect crystal, and the semilocal search for the defect's structures."]}}